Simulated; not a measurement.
{"formula": "YPO4", "space_group": "I4_1/amd", "property": "relaxed structure and ground state", "method": {"name": "vdW-DF3-opt2", "program": "VASP 6.6.1", "in_general": "The crystal is relaxed with density functional theory in VASP, a plane-wave PAW code, using vdW-DF3-opt2, a nonlocal van der Waals functional, with spin. DFT starts from a learned potential's guess (PET-MAD or PET-OMat) where that lies near the starting structure, and from the starting structure too where the guess goes far. A few collinear magnetic orders are tried wherever a moment survives, and the relaxation keeps the starting symmetry unless such an order lowers it. All this is at 0 K, for perfectly ordered crystals, without zero-point energy, spin–orbit coupling or a Hubbard U. VASP gives the energies, forces and stresses, and our own optimiser moves the atoms and the cell, with the stress corrected for the finite cutoff."}, "values": {"volume_Å3_per_atom": 11.98, "density_g_per_cm3": 4.25, "formation_energy_eV_per_atom": -3.215, "band_gap_eV": 5.94, "least_direct_gap_eV": 6.03, "magnetic_order": "none"}, "structure": {"origin_choice": 2, "cell": {"a": 6.899, "c": 6.041}, "sites": [["Y", "4a", 0, 0.75, 0.125], ["P", "4b", 0, 0.25, 0.375], ["O", "16h", 0, 0.0744, 0.2146]], "relaxed_in": "vdW-DF3-opt2", "starting_structure": "a measured one from the Crystallography Open Database", "before_relaxation": {"space_group": "I4_1/amd", "origin_choice": 2, "cell": {"a": 6.882, "c": 6.018}, "sites": [["Y", "4a", 0, 0.75, 0.125], ["P", "4b", 0, 0.25, 0.375], ["O", "16h", 0, 0.0749, 0.2147]]}}, "measured": ["Measured at an unlisted temperature: a = 6.882 Å and c = 6.018 Å (Milligan et al., Inorganica Chimica Acta 60, 39, 1982; COD 1530427). The relaxed volume is 0.9% larger. In the measured cell, the relaxed fractional coordinates put every atom within 0.01 Å of its measured place."], "notes_on_the_results": {"notes": ["Relaxed YPO₄: space group I4_1/amd, 12 atoms in the primitive cell, 11.98 Å³ per atom, 4.25 g/cm³", "Neighbours: Y has 8 O (4 at 2.30 and 4 at 2.38 Å) [distorted YO₈ triangular dodecahedron]. P has 4 O at 1.55 Å. O has 1 P at 1.55 Å and 2 Y at 2.30 and 2.38 Å. The shortest Y–Y distance is 3.77 Å.", "Formation energy: −3.215 eV per atom, from hcp Y (space group P6_3/mmc), black P (space group Cmce; measured enthalpies usually start from red P or else from white P, which lies higher) and O₂ molecules.", "Magnetism: no moments survive from a start with parallel spins.", "Band gap (vdW-DF3-opt2): 5.94 eV, indirect, from Γ to a point near k = (0.36, 0.36, 0). The least direct gap is 6.03 eV, at Γ. Here k is in the reciprocal axes of the conventional cell."]}, "run_times": {"this_calculation": ["VASP, vdW-DF3-opt2 single point, 2 runs (12 atoms): 40 s (32 k-points, spin-polarised, light settings) and 43 s (144 k-points) on 16 vCPUs (AMD EPYC).", "The learned potential PET-OMat, finite-difference Hessian to precondition DFT's relaxation (12 atoms): 11 s on 4 vCPUs (AMD EPYC).", "VASP, vdW-DF3-opt2 relaxation (12 atoms, 32 k-points, 3 steps): 72 s on 16 vCPUs (AMD EPYC).", "VASP, vdW-DF3-opt2 single point with band energies (12 atoms, 4×4×4 k-mesh, bands at 98 k-points): 81 s on 16 vCPUs (AMD EPYC).", "Together these used 64 vCPU-minutes."]}}